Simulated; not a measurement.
{"material": "amorphous Sr₀.₈Si₀.₂O₁.₂ on 4H-SiC", "family": "amorphous insulators on GaN and silicon carbide", "design": {"channel": "4H-SiC", "host": "Sr", "guest": "Si", "share": 0.2, "nitrogen": 0}, "what": "one periodic stack of amorphous Sr₀.₈Si₀.₂O₁.₂ and 4H-SiC(0001), with two interfaces", "formula": "Sr36C120H24O66Si129", "method": "Quenched from the melt with the learned potential PET-MAD, and partly relaxed in r²SCAN with the channel's inner planes held. The barriers use this stack's line-up, HSE06 edges for the channel, and dielectric-dependent PBE0 edges for the vibrating glass. The channel is two mirrored halves, whose backs are capped with hydrogen and face each other across a gap.", "check_against_measurements": {"summary": "Barriers for holes were compared with 18 photoemission values from three groups, mostly of simple oxides on GaN. A change of insulator within one group's values was 0.63 eV off, against 1.03 eV for predicting no change, but among the metal oxides alone it was hardly better than predicting no change. Barriers for electrons failed the same check (1.6 eV off, no better than no change), and oxynitrides, the interface's own dipole and the other properties are unchecked.", "properties": {"barrier for holes": {"bar": "missed, with an error in a change of 0.63 eV, where 0.5 was allowed and predicting no change gives 1.03", "least_change_taken_as_resolved": "0.65 eV"}}, "failed": {"barrier for electrons": "an error in a change of 1.63 eV, against a bar of 0.50 and 1.60 for predicting no change"}}, "known_limit": "Against 12 measured cases on GaN and SiC, ten of this method's conduction edges were within about 0.8 eV, as often high as low. MgO's was about 3 eV too low, and that of an oxide of Al and Ti 1.5 eV too high. So a change in the barrier for electrons between insulators was no better than predicting none.", "caveats": ["By our own rule, a cell is partly crystallised if its cations' strongest Bragg peak is over half a perfect crystal's. Glassy ones have 0.15 to 0.4 of it, and some lie between.", "The hybrid's gaps of these glasses can miss those of real films by about 2 eV either way. Silica's is 9.9 eV against a measured 8.9 (Afanas'ev and Stesmans, 2000), and MgO's barriers on GaN are 2.3 eV for holes and 0.1 for electrons, against a measured 1.2 and 2.8 (Supardan and colleagues, 2019)."], "quench_ps": 13.8, "partly_crystallised": false, "strongest_bragg_peak_of_the_cations": 0.223, "barriers_ev": {"electrons": -0.83, "holes": 2.78}, "r2scan_gap_at_one_k_point_ev": 1.49, "largest_force_left_ev_angstrom": 0.074, "structure_from_learned_potential": {"lattice_angstrom": [[9.228, 5.328, 0.0], [-9.228, 5.328, 0.0], [0.0, 0.0, 50.782]], "sites_fractional": [["Si", 0.0008, 0.5074, 0.5401], ["Si", 0.1672, 0.8317, 0.5395], ["Si", 0.9972, 0.9994, 0.5405], ["Si", 0.1676, 0.346, 0.541], ["Si", 0.3377, 0.6719, 0.5401], ["Si", 0.3296, 0.1688, 0.5412], ["Si", 0.5003, 0.4983, 0.5408], ["Si", 0.6687, 0.837, 0.5418], ["Si", 0.4978, 0.0042, 0.541], ["Si", 0.6662, 0.3343, 0.5419], ["Si", 0.8303, 0.6658, 0.5291], ["Si", 0.8343, 0.1678, 0.5416], ["C", 0.1686, 0.668, 0.5268], ["C", 0.3304, 0.002, 0.5276], ["C", 0.1634, 0.1704, 0.5286], ["C", 0.3375, 0.5043, 0.5274], ["C", 0.5039, 0.8389, 0.5279], ["C", 0.4997, 0.3325, 0.528], ["C", 0.6642, 0.6686, 0.5272], ["C", 0.8332, 0.001, 0.5279], ["C", 0.6677, 0.1693, 0.5284], ["C", 0.831, 0.4988, 0.5265], ["C", 0.9999, 0.8339, 0.5266], ["C", 0.9978, 0.3376, 0.528], ["Si", 0.1677, 0.6667, 0.4901], ["Si", 0.3334, 0.0006, 0.4906], ["Si", 0.166, 0.168, 0.491], ["Si", 0.3336, 0.5001, 0.4906], ["Si", 0.5011, 0.835, 0.4908], ["Si", 0.4992, 0.3322, 0.4908], ["Si", 0.6645, 0.6671, 0.4893], ["Si", 0.833, 0.0009, 0.4907], ["Si", 0.6666, 0.1668, 0.491], ["Si", 0.8327, 0.4979, 0.4891], ["Si", 0.0015, 0.8349, 0.4891], ["Si", 0.9997, 0.3339, 0.4908], ["C", 0.1667, 0.5, 0.4778], ["C", 0.3333, 0.8333, 0.4778], ["C", 0.1667, 1.0, 0.4778], ["C", 0.3333, 0.3333, 0.4778], ["C", 0.5, 0.6667, 0.4778], ["C", 0.5, 0.1667, 0.4778], ["C", 0.6667, 0.5, 0.4778], ["C", 0.8333, 0.8333, 0.4778], ["C", 0.6667, 1.0, 0.4778], ["C", 0.8333, 0.3333, 0.4778], ["C", 0.0, 0.6667, 0.4778], ["C", 0.0, 0.1667, 0.4778], ["Si", 0.1667, 0.5, 0.4405], ["Si", 0.3333, 0.8333, 0.4405], ["Si", 0.1667, 1.0, 0.4405], ["Si", 0.3333, 0.3333, 0.4405], ["Si", 0.5, 0.6667, 0.4405], ["Si", 0.5, 0.1667, 0.4405], ["Si", 0.6667, 0.5, 0.4405], ["Si", 0.8333, 0.8333, 0.4405], ["Si", 0.6667, 1.0, 0.4405], ["Si", 0.8333, 0.3333, 0.4405], ["Si", 0.0, 0.6667, 0.4405], ["Si", 0.0, 0.1667, 0.4405], ["C", 0.1667, 0.6667, 0.4281], ["C", 0.3333, 0.0, 0.4281], ["C", 0.1667, 0.1667, 0.4281], ["C", 0.3333, 0.5, 0.4281], ["C", 0.5, 0.8333, 0.4281], ["C", 0.5, 0.3333, 0.4281], ["C", 0.6667, 0.6667, 0.4281], ["C", 0.8333, 0.0, 0.4281], ["C", 0.6667, 0.1667, 0.4281], ["C", 0.8333, 0.5, 0.4281], ["C", 0.0, 0.8333, 0.4281], ["C", 0.0, 0.3333, 0.4281], ["Si", 0.1667, 0.6667, 0.3909], ["Si", 0.3333, 0.0, 0.3909], ["Si", 0.1667, 0.1667, 0.3909], ["Si", 0.3333, 0.5, 0.3909], ["Si", 0.5, 0.8333, 0.3909], ["Si", 0.5, 0.3333, 0.3909], ["Si", 0.6667, 0.6667, 0.3909], ["Si", 0.8333, 0.0, 0.3909], ["Si", 0.6667, 0.1667, 0.3909], ["Si", 0.8333, 0.5, 0.3909], ["Si", 0.0, 0.8333, 0.3909], ["Si", 0.0, 0.3333, 0.3909], ["C", 1.0, 0.5, 0.3786], ["C", 0.1667, 0.8333, 0.3786], ["C", 0.0, 0.0, 0.3786], ["C", 0.1667, 0.3333, 0.3786], ["C", 0.3333, 0.6667, 0.3786], ["C", 0.3333, 0.1667, 0.3786], ["C", 0.5, 0.5, 0.3786], ["C", 0.6667, 0.8333, 0.3786], ["C", 0.5, 1.0, 0.3786], ["C", 0.6667, 0.3333, 0.3786], ["C", 0.8333, 0.6667, 0.3786], ["C", 0.8333, 0.1667, 0.3786], ["Si", 1.0, 0.5, 0.3413], ["Si", 0.1667, 0.8333, 0.3413], ["Si", 0.0, 0.0, 0.3413], ["Si", 0.1667, 0.3333, 0.3413], ["Si", 0.3333, 0.6667, 0.3413], ["Si", 0.3333, 0.1667, 0.3413], ["Si", 0.5, 0.5, 0.3413], ["Si", 0.6667, 0.8333, 0.3413], ["Si", 0.5, 1.0, 0.3413], ["Si", 0.6667, 0.3333, 0.3413], ["Si", 0.8333, 0.6667, 0.3413], ["Si", 0.8333, 0.1667, 0.3413], ["C", 0.1667, 0.6667, 0.3289], ["C", 0.3333, 0.0, 0.3289], ["C", 0.1667, 0.1667, 0.3289], ["C", 0.3333, 0.5, 0.3289], ["C", 0.5, 0.8333, 0.3289], ["C", 0.5, 0.3333, 0.3289], ["C", 0.6667, 0.6667, 0.3289], ["C", 0.8333, 0.0, 0.3289], ["C", 0.6667, 0.1667, 0.3289], ["C", 0.8333, 0.5, 0.3289], ["C", 0.0, 0.8333, 0.3289], ["C", 0.0, 0.3333, 0.3289], ["H", 0.1667, 0.6667, 0.3078], ["H", 0.3333, 0.0, 0.3078], ["H", 0.1667, 0.1667, 0.3078], ["H", 0.3333, 0.5, 0.3078], ["H", 0.5, 0.8333, 0.3078], ["H", 0.5, 0.3333, 0.3078], ["H", 0.6667, 0.6667, 0.3078], ["H", 0.8333, 0.0, 0.3078], ["H", 0.6667, 0.1667, 0.3078], ["H", 0.8333, 0.5, 0.3078], ["H", 0.0, 0.8333, 0.3078], ["H", 0.0, 0.3333, 0.3078], ["Si", 0.9954, 0.4977, 0.9992], ["Si", 0.1786, 0.8313, 0.0004], ["Si", 0.9994, 0.0046, 0.001], ["Si", 0.168, 0.3346, 0.9985], ["Si", 0.3381, 0.6666, 0.0022], ["Si", 0.3258, 0.159, 0.9978], ["Si", 0.499, 0.4989, 0.9987], ["Si", 0.6685, 0.8358, 0.0024], ["Si", 0.5048, 0.0029, 0.0014], ["Si", 0.6601, 0.3312, 0.9984], ["Si", 0.8352, 0.6671, 0.997], ["Si", 0.8342, 0.1699, 0.001], ["C", 0.1671, 0.663, 0.0128], ["C", 0.3364, 0.0002, 0.0126], ["C", 0.1656, 0.1672, 0.0122], ["C", 0.3343, 0.4994, 0.0125], ["C", 0.5024, 0.8351, 0.0139], ["C", 0.4934, 0.3294, 0.0114], ["C", 0.6692, 0.6672, 0.0115], ["C", 0.8341, 0.0022, 0.0139], ["C", 0.6682, 0.1689, 0.0125], ["C", 0.8302, 0.5008, 0.0115], ["C", 0.006, 0.835, 0.0097], ["C", 0.0009, 0.3341, 0.0121], ["Si", 0.1663, 0.6657, 0.0498], ["Si", 0.3339, 0.0006, 0.0497], ["Si", 0.1669, 0.1673, 0.0493], ["Si", 0.3334, 0.4993, 0.0495], ["Si", 0.5004, 0.8337, 0.0505], ["Si", 0.4984, 0.3325, 0.0487], ["Si", 0.6672, 0.6658, 0.0491], ["Si", 0.8338, 0.0009, 0.0504], ["Si", 0.667, 0.1676, 0.0496], ["Si", 0.8322, 0.5002, 0.0488], ["Si", 0.0011, 0.8332, 0.0488], ["Si", 0.0003, 0.3336, 0.0493], ["C", 0.1667, 0.5, 0.0619], ["C", 0.3333, 0.8333, 0.0619], ["C", 0.1667, 1.0, 0.0619], ["C", 0.3333, 0.3333, 0.0619], ["C", 0.5, 0.6667, 0.0619], ["C", 0.5, 0.1667, 0.0619], ["C", 0.6667, 0.5, 0.0619], ["C", 0.8333, 0.8333, 0.0619], ["C", 0.6667, 1.0, 0.0619], ["C", 0.8333, 0.3333, 0.0619], ["C", 0.0, 0.6667, 0.0619], ["C", 0.0, 0.1667, 0.0619], ["Si", 0.1667, 0.5, 0.0992], ["Si", 0.3333, 0.8333, 0.0992], ["Si", 0.1667, 1.0, 0.0992], ["Si", 0.3333, 0.3333, 0.0992], ["Si", 0.5, 0.6667, 0.0992], ["Si", 0.5, 0.1667, 0.0992], ["Si", 0.6667, 0.5, 0.0992], ["Si", 0.8333, 0.8333, 0.0992], ["Si", 0.6667, 1.0, 0.0992], ["Si", 0.8333, 0.3333, 0.0992], ["Si", 0.0, 0.6667, 0.0992], ["Si", 0.0, 0.1667, 0.0992], ["C", 0.1667, 0.6667, 0.1116], ["C", 0.3333, 0.0, 0.1116], ["C", 0.1667, 0.1667, 0.1116], ["C", 0.3333, 0.5, 0.1116], ["C", 0.5, 0.8333, 0.1116], ["C", 0.5, 0.3333, 0.1116], ["C", 0.6667, 0.6667, 0.1116], ["C", 0.8333, 0.0, 0.1116], ["C", 0.6667, 0.1667, 0.1116], ["C", 0.8333, 0.5, 0.1116], ["C", 0.0, 0.8333, 0.1116], ["C", 0.0, 0.3333, 0.1116], ["Si", 0.1667, 0.6667, 0.1488], ["Si", 0.3333, 0.0, 0.1488], ["Si", 0.1667, 0.1667, 0.1488], ["Si", 0.3333, 0.5, 0.1488], ["Si", 0.5, 0.8333, 0.1488], ["Si", 0.5, 0.3333, 0.1488], ["Si", 0.6667, 0.6667, 0.1488], ["Si", 0.8333, 0.0, 0.1488], ["Si", 0.6667, 0.1667, 0.1488], ["Si", 0.8333, 0.5, 0.1488], ["Si", 0.0, 0.8333, 0.1488], ["Si", 0.0, 0.3333, 0.1488], ["C", 1.0, 0.5, 0.161], ["C", 0.1667, 0.8333, 0.161], ["C", 0.0, 0.0, 0.161], ["C", 0.1667, 0.3333, 0.161], ["C", 0.3333, 0.6667, 0.161], ["C", 0.3333, 0.1667, 0.161], ["C", 0.5, 0.5, 0.161], ["C", 0.6667, 0.8333, 0.161], ["C", 0.5, 1.0, 0.161], ["C", 0.6667, 0.3333, 0.161], ["C", 0.8333, 0.6667, 0.161], ["C", 0.8333, 0.1667, 0.161], ["Si", 1.0, 0.5, 0.1983], ["Si", 0.1667, 0.8333, 0.1983], ["Si", 0.0, 0.0, 0.1983], ["Si", 0.1667, 0.3333, 0.1983], ["Si", 0.3333, 0.6667, 0.1983], ["Si", 0.3333, 0.1667, 0.1983], ["Si", 0.5, 0.5, 0.1983], ["Si", 0.6667, 0.8333, 0.1983], ["Si", 0.5, 1.0, 0.1983], ["Si", 0.6667, 0.3333, 0.1983], ["Si", 0.8333, 0.6667, 0.1983], ["Si", 0.8333, 0.1667, 0.1983], ["C", 0.1667, 0.6667, 0.2107], ["C", 0.3333, 0.0, 0.2107], ["C", 0.1667, 0.1667, 0.2107], ["C", 0.3333, 0.5, 0.2107], ["C", 0.5, 0.8333, 0.2107], ["C", 0.5, 0.3333, 0.2107], ["C", 0.6667, 0.6667, 0.2107], ["C", 0.8333, 0.0, 0.2107], ["C", 0.6667, 0.1667, 0.2107], ["C", 0.8333, 0.5, 0.2107], ["C", 0.0, 0.8333, 0.2107], ["C", 0.0, 0.3333, 0.2107], ["H", 0.1667, 0.6667, 0.2318], ["H", 0.3333, 0.0, 0.2318], ["H", 0.1667, 0.1667, 0.2318], ["H", 0.3333, 0.5, 0.2318], ["H", 0.5, 0.8333, 0.2318], ["H", 0.5, 0.3333, 0.2318], ["H", 0.6667, 0.6667, 0.2318], ["H", 0.8333, 0.0, 0.2318], ["H", 0.6667, 0.1667, 0.2318], ["H", 0.8333, 0.5, 0.2318], ["H", 0.0, 0.8333, 0.2318], ["H", 0.0, 0.3333, 0.2318], ["O", 0.6451, 0.3173, 0.9674], ["O", 0.1757, 0.3398, 0.9669], ["O", 0.0187, 0.8435, 0.8083], ["Si", 0.1159, 0.5829, 0.7268], ["Sr", 0.9087, 0.7329, 0.5884], ["Sr", 0.4831, 0.0743, 0.6592], ["O", 0.2727, 0.6682, 0.7112], ["O", 0.7631, 0.5804, 0.7589], ["Si", 0.654, 0.5497, 0.8856], ["Si", 0.5919, 0.0258, 0.78], ["Sr", 0.8668, 0.3455, 0.6023], ["O", 0.2636, 0.1471, 0.6337], ["O", 0.359, 0.6915, 0.9697], ["O", 0.3155, 0.2204, 0.8294], ["O", 0.5192, 0.5044, 0.5723], ["O", 0.5786, 0.9447, 0.8091], ["O", 0.1768, 0.3815, 0.9031], ["O", 0.9885, 0.5292, 0.5713], ["O", 0.4322, 0.7661, 0.8502], ["Sr", 0.0514, 0.9655, 0.6549], ["Sr", 0.1049, 0.0927, 0.7179], ["O", 0.3565, 0.9528, 0.8293], ["O", 0.6832, 0.3508, 0.5735], ["Si", 0.0023, 0.7025, 0.8898], ["Si", 0.4141, 0.8409, 0.8237], ["Sr", 0.343, 0.9445, 0.7216], ["O", 0.4881, 0.0109, 0.5726], ["O", 0.498, 0.5074, 0.967], ["O", 0.3161, 0.7169, 0.8017], ["O", 0.8293, 0.1512, 0.9681], ["O", 0.0521, 0.1374, 0.8494], ["Sr", 0.1168, 0.4605, 0.7966], ["Sr", 0.1461, 0.9537, 0.8484], ["Sr", 0.65, 0.6825, 0.9368], ["Sr", 0.8835, 0.2883, 0.6717], ["O", 0.1682, 0.3713, 0.5724], ["O", 0.1164, 0.4683, 0.7484], ["O", 0.9823, 0.5189, 0.7056], ["Sr", 0.1761, 0.6412, 0.6035], ["Sr", 0.1958, 0.5616, 0.8723], ["Si", 0.1797, 0.2512, 0.8299], ["Sr", 0.8932, 0.9289, 0.782], ["O", 0.6838, 0.8615, 0.9698], ["O", 0.148, 0.819, 0.571], ["O", 0.4764, 0.4993, 0.7632], ["Sr", 0.6346, 0.9932, 0.6027], ["O", 0.6027, 0.6709, 0.8838], ["Sr", 0.1229, 0.1802, 0.5968], ["Sr", 0.079, 0.8954, 0.9425], ["O", 0.6709, 0.7019, 0.7959], ["O", 0.0772, 0.8756, 0.8954], ["Sr", 0.2131, 0.8746, 0.7828], ["O", 0.3842, 0.8503, 0.6325], ["O", 0.2166, 0.8244, 0.9676], ["O", 0.8089, 0.9761, 0.9257], ["O", 0.8424, 0.6794, 0.9644], ["Sr", 0.7722, 0.3579, 0.769], ["Sr", 0.5063, 0.5863, 0.8354], ["O", 0.9899, 0.4964, 0.9677], ["Sr", 0.349, 0.3197, 0.9368], ["O", 0.0208, 0.164, 0.6783], ["O", 0.0788, 0.4556, 0.6408], ["O", 0.2454, 0.0577, 0.7503], ["Sr", 0.1575, 0.6943, 0.6653], ["Sr", 0.9677, 0.1613, 0.8923], ["Sr", 0.3551, 0.2503, 0.7794], ["O", 0.235, 0.4224, 0.8365], ["O", 0.3839, 0.8189, 0.925], ["O", 0.6083, 0.4296, 0.7992], ["Sr", 0.17, 0.5199, 0.9388], ["Sr", 0.7235, 0.0118, 0.7255], ["Sr", 0.8389, 0.1493, 0.8267], ["O", 0.9699, 0.0071, 0.9682], ["O", 0.1071, 0.2227, 0.8], ["O", 0.0361, 0.6776, 0.8596], ["Sr", 0.2522, 0.3686, 0.6568], ["O", 0.2909, 0.1249, 0.9667], ["O", 0.8366, 0.1601, 0.5737], ["O", 0.1373, 0.8997, 0.6918], ["O", 0.3217, 0.1727, 0.5733], ["O", 0.5771, 0.4452, 0.9106], ["O", 0.4624, 0.4838, 0.6332], ["O", 0.5929, 0.0862, 0.6993], ["O", 0.344, 0.6818, 0.5716], ["Sr", 0.3879, 0.6557, 0.7546], ["O", 0.8818, 0.9179, 0.7347], ["O", 0.5394, 0.1434, 0.7844], ["O", 0.6751, 0.8276, 0.5737], ["O", 0.1145, 0.7118, 0.745], ["Si", 0.6321, 0.5591, 0.7782], ["O", 0.6436, 0.4787, 0.8569], ["Sr", 0.5039, 0.3333, 0.6054], ["Sr", 0.9169, 0.7174, 0.7223], ["Si", 0.3717, 0.8387, 0.9556], ["Sr", 0.5516, 0.2363, 0.8329], ["O", 0.4994, 0.9848, 0.9689], ["Sr", 0.5826, 0.9004, 0.8897], ["Sr", 0.488, 0.6493, 0.6025], ["O", 0.9912, 0.9741, 0.5721], ["O", 0.5045, 0.9133, 0.7562], ["O", 0.0481, 0.6129, 0.9094], ["O", 0.8264, 0.6365, 0.8958], ["O", 0.0454, 0.7732, 0.6268], ["O", 0.7642, 0.1063, 0.7727], ["Si", 0.8236, 0.0068, 0.9566], ["Sr", 0.8039, 0.4579, 0.9363], ["O", 0.7497, 0.1166, 0.8689], ["Sr", 0.2919, 0.9766, 0.603], ["Sr", 0.8582, 0.6005, 0.8243], ["O", 0.8789, 0.3874, 0.8113], ["O", 0.6955, 0.196, 0.6349]]}, "structure_after_r2scan": {"lattice_angstrom": [[9.228, 5.328, 0.0], [-9.228, 5.328, 0.0], [0.0, 0.0, 50.782]], "sites_fractional": [["Si", 0.001, 0.5064, 0.5396], ["Si", 0.1679, 0.8304, 0.5392], ["Si", 0.9964, 0.997, 0.5405], ["Si", 0.1676, 0.3449, 0.5411], ["Si", 0.3383, 0.6713, 0.5399], ["Si", 0.3296, 0.1673, 0.541], ["Si", 0.5002, 0.497, 0.5404], ["Si", 0.6685, 0.8349, 0.5413], ["Si", 0.4991, 0.0035, 0.5408], ["Si", 0.6669, 0.3335, 0.5413], ["Si", 0.8302, 0.6651, 0.5294], ["Si", 0.8348, 0.166, 0.541], ["C", 0.1692, 0.667, 0.5267], ["C", 0.3312, 0.0012, 0.5278], ["C", 0.1633, 0.1693, 0.5289], ["C", 0.337, 0.5031, 0.5275], ["C", 0.5039, 0.8381, 0.5279], ["C", 0.4996, 0.3312, 0.528], ["C", 0.664, 0.6671, 0.527], ["C", 0.8332, 0.9995, 0.5278], ["C", 0.6684, 0.1684, 0.5283], ["C", 0.8313, 0.4985, 0.5264], ["C", 0.0002, 0.8328, 0.5267], ["C", 0.9981, 0.3366, 0.528], ["Si", 0.168, 0.6664, 0.4901], ["Si", 0.3336, 0.0003, 0.4906], ["Si", 0.1658, 0.1678, 0.4911], ["Si", 0.3335, 0.4998, 0.4905], ["Si", 0.5012, 0.835, 0.4907], ["Si", 0.4991, 0.3318, 0.4907], ["Si", 0.6646, 0.6668, 0.4892], ["Si", 0.833, 0.0005, 0.4906], ["Si", 0.6666, 0.1666, 0.4909], ["Si", 0.8327, 0.498, 0.489], ["Si", 0.0012, 0.8344, 0.489], ["Si", 0.9999, 0.3338, 0.4907], ["C", 0.1667, 0.5, 0.4778], ["C", 0.3333, 0.8333, 0.4778], ["C", 0.1667, 1.0, 0.4778], ["C", 0.3333, 0.3333, 0.4778], ["C", 0.5, 0.6667, 0.4778], ["C", 0.5, 0.1667, 0.4778], ["C", 0.6667, 0.5, 0.4778], ["C", 0.8333, 0.8333, 0.4778], ["C", 0.6667, 1.0, 0.4778], ["C", 0.8333, 0.3333, 0.4778], ["C", 0.0, 0.6667, 0.4778], ["C", 0.0, 0.1667, 0.4778], ["Si", 0.1667, 0.5, 0.4405], ["Si", 0.3333, 0.8333, 0.4405], ["Si", 0.1667, 1.0, 0.4405], ["Si", 0.3333, 0.3333, 0.4405], ["Si", 0.5, 0.6667, 0.4405], ["Si", 0.5, 0.1667, 0.4405], ["Si", 0.6667, 0.5, 0.4405], ["Si", 0.8333, 0.8333, 0.4405], ["Si", 0.6667, 1.0, 0.4405], ["Si", 0.8333, 0.3333, 0.4405], ["Si", 0.0, 0.6667, 0.4405], ["Si", 0.0, 0.1667, 0.4405], ["C", 0.1667, 0.6667, 0.4281], ["C", 0.3333, 0.0, 0.4281], ["C", 0.1667, 0.1667, 0.4281], ["C", 0.3333, 0.5, 0.4281], ["C", 0.5, 0.8333, 0.4281], ["C", 0.5, 0.3333, 0.4281], ["C", 0.6667, 0.6667, 0.4281], ["C", 0.8333, 0.0, 0.4281], ["C", 0.6667, 0.1667, 0.4281], ["C", 0.8333, 0.5, 0.4281], ["C", 0.0, 0.8333, 0.4281], ["C", 0.0, 0.3333, 0.4281], ["Si", 0.1667, 0.6667, 0.3909], ["Si", 0.3333, 0.0, 0.3909], ["Si", 0.1667, 0.1667, 0.3909], ["Si", 0.3333, 0.5, 0.3909], ["Si", 0.5, 0.8333, 0.3909], ["Si", 0.5, 0.3333, 0.3909], ["Si", 0.6667, 0.6667, 0.3909], ["Si", 0.8333, 0.0, 0.3909], ["Si", 0.6667, 0.1667, 0.3909], ["Si", 0.8333, 0.5, 0.3909], ["Si", 0.0, 0.8333, 0.3909], ["Si", 0.0, 0.3333, 0.3909], ["C", 1.0, 0.5, 0.3786], ["C", 0.1667, 0.8333, 0.3786], ["C", 0.0, 0.0, 0.3786], ["C", 0.1667, 0.3333, 0.3786], ["C", 0.3333, 0.6667, 0.3786], ["C", 0.3333, 0.1667, 0.3786], ["C", 0.5, 0.5, 0.3786], ["C", 0.6667, 0.8333, 0.3786], ["C", 0.5, 1.0, 0.3786], ["C", 0.6667, 0.3333, 0.3786], ["C", 0.8333, 0.6667, 0.3786], ["C", 0.8333, 0.1667, 0.3786], ["Si", 1.0, 0.5, 0.3413], ["Si", 0.1667, 0.8333, 0.3413], ["Si", 0.0, 0.0, 0.3413], ["Si", 0.1667, 0.3333, 0.3413], ["Si", 0.3333, 0.6667, 0.3413], ["Si", 0.3333, 0.1667, 0.3413], ["Si", 0.5, 0.5, 0.3413], ["Si", 0.6667, 0.8333, 0.3413], ["Si", 0.5, 1.0, 0.3413], ["Si", 0.6667, 0.3333, 0.3413], ["Si", 0.8333, 0.6667, 0.3413], ["Si", 0.8333, 0.1667, 0.3413], ["C", 0.1667, 0.6667, 0.3289], ["C", 0.3333, 0.0, 0.3289], ["C", 0.1667, 0.1667, 0.3289], ["C", 0.3333, 0.5, 0.3289], ["C", 0.5, 0.8333, 0.3289], ["C", 0.5, 0.3333, 0.3289], ["C", 0.6667, 0.6667, 0.3289], ["C", 0.8333, 0.0, 0.3289], ["C", 0.6667, 0.1667, 0.3289], ["C", 0.8333, 0.5, 0.3289], ["C", 0.0, 0.8333, 0.3289], ["C", 0.0, 0.3333, 0.3289], ["H", 0.1667, 0.6667, 0.3078], ["H", 0.3333, 0.0, 0.3078], ["H", 0.1667, 0.1667, 0.3078], ["H", 0.3333, 0.5, 0.3078], ["H", 0.5, 0.8333, 0.3078], ["H", 0.5, 0.3333, 0.3078], ["H", 0.6667, 0.6667, 0.3078], ["H", 0.8333, 0.0, 0.3078], ["H", 0.6667, 0.1667, 0.3078], ["H", 0.8333, 0.5, 0.3078], ["H", 0.0, 0.8333, 0.3078], ["H", 0.0, 0.3333, 0.3078], ["Si", 0.9954, 0.4963, 0.9993], ["Si", 0.1774, 0.8302, 0.0004], ["Si", 0.9983, 0.003, 0.001], ["Si", 0.1673, 0.3327, 0.9987], ["Si", 0.3367, 0.6653, 0.0022], ["Si", 0.3245, 0.1566, 0.9983], ["Si", 0.4979, 0.4976, 0.9989], ["Si", 0.6669, 0.8339, 0.0024], ["Si", 0.5033, 0.0009, 0.0013], ["Si", 0.6589, 0.3291, 0.9985], ["Si", 0.8344, 0.6655, 0.9971], ["Si", 0.8331, 0.1681, 0.0009], ["C", 0.1662, 0.6619, 0.0126], ["C", 0.3358, 0.9986, 0.0127], ["C", 0.1646, 0.1656, 0.0122], ["C", 0.3335, 0.4985, 0.0124], ["C", 0.5014, 0.8335, 0.0137], ["C", 0.4929, 0.3284, 0.0114], ["C", 0.6684, 0.666, 0.0114], ["C", 0.8329, 0.0006, 0.0137], ["C", 0.6673, 0.1671, 0.0123], ["C", 0.8298, 0.499, 0.0113], ["C", 0.0051, 0.834, 0.0095], ["C", 0.0001, 0.3325, 0.0119], ["Si", 0.1661, 0.6654, 0.0497], ["Si", 0.3339, 0.0003, 0.0497], ["Si", 0.1666, 0.167, 0.0493], ["Si", 0.3331, 0.4991, 0.0495], ["Si", 0.5003, 0.8334, 0.0504], ["Si", 0.4981, 0.3322, 0.0487], ["Si", 0.6669, 0.6655, 0.0491], ["Si", 0.8336, 0.0007, 0.0503], ["Si", 0.6668, 0.1671, 0.0495], ["Si", 0.832, 0.4998, 0.0487], ["Si", 0.0012, 0.8332, 0.0488], ["Si", 0.0, 0.3332, 0.0492], ["C", 0.1667, 0.5, 0.0619], ["C", 0.3333, 0.8333, 0.0619], ["C", 0.1667, 1.0, 0.0619], ["C", 0.3333, 0.3333, 0.0619], ["C", 0.5, 0.6667, 0.0619], ["C", 0.5, 0.1667, 0.0619], ["C", 0.6667, 0.5, 0.0619], ["C", 0.8333, 0.8333, 0.0619], ["C", 0.6667, 1.0, 0.0619], ["C", 0.8333, 0.3333, 0.0619], ["C", 0.0, 0.6667, 0.0619], ["C", 0.0, 0.1667, 0.0619], ["Si", 0.1667, 0.5, 0.0992], ["Si", 0.3333, 0.8333, 0.0992], ["Si", 0.1667, 1.0, 0.0992], ["Si", 0.3333, 0.3333, 0.0992], ["Si", 0.5, 0.6667, 0.0992], ["Si", 0.5, 0.1667, 0.0992], ["Si", 0.6667, 0.5, 0.0992], ["Si", 0.8333, 0.8333, 0.0992], ["Si", 0.6667, 1.0, 0.0992], ["Si", 0.8333, 0.3333, 0.0992], ["Si", 0.0, 0.6667, 0.0992], ["Si", 0.0, 0.1667, 0.0992], ["C", 0.1667, 0.6667, 0.1116], ["C", 0.3333, 0.0, 0.1116], ["C", 0.1667, 0.1667, 0.1116], ["C", 0.3333, 0.5, 0.1116], ["C", 0.5, 0.8333, 0.1116], ["C", 0.5, 0.3333, 0.1116], ["C", 0.6667, 0.6667, 0.1116], ["C", 0.8333, 0.0, 0.1116], ["C", 0.6667, 0.1667, 0.1116], ["C", 0.8333, 0.5, 0.1116], ["C", 0.0, 0.8333, 0.1116], ["C", 0.0, 0.3333, 0.1116], ["Si", 0.1667, 0.6667, 0.1488], ["Si", 0.3333, 0.0, 0.1488], ["Si", 0.1667, 0.1667, 0.1488], ["Si", 0.3333, 0.5, 0.1488], ["Si", 0.5, 0.8333, 0.1488], ["Si", 0.5, 0.3333, 0.1488], ["Si", 0.6667, 0.6667, 0.1488], ["Si", 0.8333, 0.0, 0.1488], ["Si", 0.6667, 0.1667, 0.1488], ["Si", 0.8333, 0.5, 0.1488], ["Si", 0.0, 0.8333, 0.1488], ["Si", 0.0, 0.3333, 0.1488], ["C", 1.0, 0.5, 0.161], ["C", 0.1667, 0.8333, 0.161], ["C", 0.0, 0.0, 0.161], ["C", 0.1667, 0.3333, 0.161], ["C", 0.3333, 0.6667, 0.161], ["C", 0.3333, 0.1667, 0.161], ["C", 0.5, 0.5, 0.161], ["C", 0.6667, 0.8333, 0.161], ["C", 0.5, 1.0, 0.161], ["C", 0.6667, 0.3333, 0.161], ["C", 0.8333, 0.6667, 0.161], ["C", 0.8333, 0.1667, 0.161], ["Si", 1.0, 0.5, 0.1983], ["Si", 0.1667, 0.8333, 0.1983], ["Si", 0.0, 0.0, 0.1983], ["Si", 0.1667, 0.3333, 0.1983], ["Si", 0.3333, 0.6667, 0.1983], ["Si", 0.3333, 0.1667, 0.1983], ["Si", 0.5, 0.5, 0.1983], ["Si", 0.6667, 0.8333, 0.1983], ["Si", 0.5, 1.0, 0.1983], ["Si", 0.6667, 0.3333, 0.1983], ["Si", 0.8333, 0.6667, 0.1983], ["Si", 0.8333, 0.1667, 0.1983], ["C", 0.1667, 0.6667, 0.2107], ["C", 0.3333, 0.0, 0.2107], ["C", 0.1667, 0.1667, 0.2107], ["C", 0.3333, 0.5, 0.2107], ["C", 0.5, 0.8333, 0.2107], ["C", 0.5, 0.3333, 0.2107], ["C", 0.6667, 0.6667, 0.2107], ["C", 0.8333, 0.0, 0.2107], ["C", 0.6667, 0.1667, 0.2107], ["C", 0.8333, 0.5, 0.2107], ["C", 0.0, 0.8333, 0.2107], ["C", 0.0, 0.3333, 0.2107], ["H", 0.1667, 0.6667, 0.2318], ["H", 0.3333, 0.0, 0.2318], ["H", 0.1667, 0.1667, 0.2318], ["H", 0.3333, 0.5, 0.2318], ["H", 0.5, 0.8333, 0.2318], ["H", 0.5, 0.3333, 0.2318], ["H", 0.6667, 0.6667, 0.2318], ["H", 0.8333, 0.0, 0.2318], ["H", 0.6667, 0.1667, 0.2318], ["H", 0.8333, 0.5, 0.2318], ["H", 0.0, 0.8333, 0.2318], ["H", 0.0, 0.3333, 0.2318], ["O", 0.642, 0.3144, 0.9674], ["O", 0.1758, 0.336, 0.9671], ["O", 0.9952, 0.812, 0.8085], ["Si", 0.1265, 0.5581, 0.726], ["Sr", 0.9118, 0.7257, 0.5874], ["Sr", 0.4982, 0.0709, 0.6588], ["O", 0.283, 0.6606, 0.711], ["O", 0.767, 0.5691, 0.7598], ["Si", 0.6503, 0.5379, 0.8854], ["Si", 0.5873, 0.0043, 0.7799], ["Sr", 0.8661, 0.3406, 0.6009], ["O", 0.2727, 0.1437, 0.6338], ["O", 0.356, 0.6889, 0.9694], ["O", 0.3069, 0.197, 0.8296], ["O", 0.5179, 0.5016, 0.572], ["O", 0.572, 0.9238, 0.809], ["O", 0.1664, 0.3693, 0.9022], ["O", 0.988, 0.5272, 0.571], ["O", 0.4251, 0.7475, 0.8498], ["Sr", 0.0621, 0.9543, 0.655], ["Sr", 0.1023, 0.0736, 0.7183], ["O", 0.344, 0.9283, 0.8277], ["O", 0.6858, 0.3496, 0.5732], ["Si", 0.0, 0.689, 0.8895], ["Si", 0.4064, 0.819, 0.8231], ["Sr", 0.3402, 0.9202, 0.7224], ["O", 0.4936, 0.0118, 0.5727], ["O", 0.4963, 0.5054, 0.967], ["O", 0.3115, 0.6928, 0.8012], ["O", 0.8275, 0.1484, 0.9677], ["O", 0.0424, 0.1192, 0.8485], ["Sr", 0.1159, 0.4367, 0.7933], ["Sr", 0.1333, 0.9325, 0.8477], ["Sr", 0.6501, 0.6765, 0.9375], ["Sr", 0.9099, 0.2855, 0.6703], ["O", 0.1684, 0.369, 0.5727], ["O", 0.1398, 0.441, 0.745], ["O", 0.9937, 0.4966, 0.7045], ["Sr", 0.1754, 0.6327, 0.6022], ["Sr", 0.1877, 0.5447, 0.8713], ["Si", 0.1727, 0.2305, 0.829], ["Sr", 0.872, 0.8895, 0.7799], ["O", 0.6821, 0.8582, 0.9695], ["O", 0.1495, 0.8162, 0.5708], ["O", 0.4729, 0.4517, 0.7583], ["Sr", 0.6421, 0.9876, 0.6014], ["O", 0.6003, 0.6597, 0.8821], ["Sr", 0.1213, 0.1753, 0.5965], ["Sr", 0.0759, 0.8922, 0.9426], ["O", 0.6287, 0.673, 0.7902], ["O", 0.0764, 0.8623, 0.8951], ["Sr", 0.1907, 0.8343, 0.7835], ["O", 0.3898, 0.8463, 0.6327], ["O", 0.2146, 0.8227, 0.9673], ["O", 0.8063, 0.9721, 0.9254], ["O", 0.841, 0.6763, 0.9644], ["Sr", 0.7618, 0.3374, 0.7687], ["Sr", 0.4976, 0.5663, 0.835], ["O", 0.9912, 0.4953, 0.9676], ["Sr", 0.3493, 0.3126, 0.9382], ["O", 0.0375, 0.153, 0.6778], ["O", 0.0999, 0.4496, 0.6405], ["O", 0.2257, 0.0176, 0.7518], ["Sr", 0.1757, 0.688, 0.6644], ["Sr", 0.9597, 0.1501, 0.8916], ["Sr", 0.3469, 0.2159, 0.7796], ["O", 0.2282, 0.4023, 0.8349], ["O", 0.3813, 0.8163, 0.9247], ["O", 0.6041, 0.4135, 0.7992], ["Sr", 0.1685, 0.5116, 0.9392], ["Sr", 0.7177, 0.9937, 0.7246], ["Sr", 0.8353, 0.1314, 0.8253], ["O", 0.9677, 0.0042, 0.9679], ["O", 0.1042, 0.2003, 0.7989], ["O", 0.034, 0.6636, 0.8593], ["Sr", 0.2699, 0.359, 0.6567], ["O", 0.288, 0.1198, 0.9671], ["O", 0.8389, 0.1573, 0.5733], ["O", 0.1369, 0.8808, 0.6926], ["O", 0.3207, 0.1684, 0.5732], ["O", 0.5748, 0.4386, 0.9108], ["O", 0.4828, 0.4866, 0.6341], ["O", 0.579, 0.0653, 0.7007], ["O", 0.3472, 0.6825, 0.5714], ["Sr", 0.4048, 0.634, 0.7552], ["O", 0.8733, 0.8931, 0.7325], ["O", 0.5369, 0.1237, 0.7842], ["O", 0.6735, 0.8223, 0.5733], ["O", 0.1065, 0.6685, 0.7465], ["Si", 0.6204, 0.5306, 0.7762], ["O", 0.6347, 0.4588, 0.857], ["Sr", 0.5056, 0.3316, 0.6036], ["Sr", 0.9243, 0.6958, 0.7219], ["Si", 0.369, 0.8359, 0.9555], ["Sr", 0.5423, 0.2114, 0.8343], ["O", 0.4967, 0.9816, 0.9687], ["Sr", 0.5748, 0.8866, 0.8894], ["Sr", 0.4874, 0.6434, 0.6021], ["O", 0.9892, 0.9692, 0.5722], ["O", 0.5015, 0.8919, 0.7561], ["O", 0.0427, 0.5953, 0.9085], ["O", 0.8241, 0.6259, 0.8944], ["O", 0.0491, 0.7612, 0.6269], ["O", 0.7599, 0.0845, 0.7726], ["Si", 0.8211, 0.0035, 0.9566], ["Sr", 0.8038, 0.4544, 0.9373], ["O", 0.7372, 0.1048, 0.8668], ["Sr", 0.2973, 0.9718, 0.6021], ["Sr", 0.8513, 0.5696, 0.8255], ["O", 0.8814, 0.3702, 0.8092], ["O", 0.7169, 0.1849, 0.6359]]}, "definitions": "The barrier for holes is the channel's valence edge less the insulator's, and that for electrons is the insulator's conduction edge less the channel's. By our own rule, the glass's valence edge passes over one filled level for every 20 anions, which in oxides usually puts it 0.2 to 0.7 eV under the highest, and with nitrogen can put it further. Its conduction edge passes over up to as many empty levels that are spread over fewer than ten atoms.", "run_times": ["r²SCAN and HSE06 on the channel's crystal (8 atoms): 8 s on 16 vCPUs (Intel Xeon).", "melt, quench and vibrations of the glass with PET-MAD, 6 runs (99 atoms): 1,245 to 2,985 s each on 4 vCPUs (AMD EPYC).", "r²SCAN relaxation of the glass in the DFT code, 6 runs (99 atoms): 154 to 745 s each on 16 vCPUs (AMD EPYC, Intel Xeon).", "levels of the glass in the DFT code, once with HSE06 and twice with dielectric-dependent PBE0, 6 runs (99 atoms): 181 to 401 s each on 16 vCPUs (AMD EPYC, Intel Xeon).", "melt and quench of the insulator on the channel with PET-MAD, 10 runs (279 atoms): 828 to 8,291 s each on 16 vCPUs (AMD EPYC, Intel Xeon).", "r²SCAN relaxation of the stack in the DFT code, 10 runs (375 atoms): 219 to 902 s each on 16 vCPUs (AMD EPYC, Intel Xeon)."]}